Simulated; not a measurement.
{"film": "amorphous In–Ga oxide (In:Ga = 2:1)", "defect": "one H in an oxygen vacancy", "method": "Plane-wave PAW DFT in VASP 6.6.1, with the potentials In_d, Ga_d_GW, Zn, O and H, at 450 eV, in a periodic amorphous cell of about 72 metal atoms, made self-consistent at the one k-point (¼, ¼, ¼). Each run begins with a rough one in PBEsol, which in a charged cell gives a BRMIX warning, as it starts from neutral atoms. Every run is a single point at a structure that r²SCAN relaxed in our DFT code, in a cell that a learned potential had quenched. A defect's structure is a minimum from a search about one site. It needn't be the lowest there, nor its charge the stable one. The cell has one defect for about 100 O, and a uniform background cancels any charge. Its O are matched to the perfect film's by the least movement, which also names any vacant site, and a distance from the defect is from the nearest of that site and its H. r²SCAN and LAK are meta-GGAs, and HSE06 is a screened hybrid. A shift is a core electron's binding energy, as XPS sees it, less its element's mean in the perfect cell. An initial-state shift has no hole, and is that of the depth of r²SCAN's 1s level, for the metals too. A shift with the hole comes from the cost in total energy of taking an electron from one atom's O 1s, In 3d, Ga 2p or Zn 2p shell and out of the cell, while the valence electrons relax, without spin, and the atoms and the other core electrons are held. That cost less the 1s level's depth is set against its mean over eight O, or two atoms of that metal, drawn at random from the perfect cell, and the difference is added to the initial-state shift. A defect's cell is aligned with the perfect one on the levels of the half of the atoms that lie furthest from the defect. The atoms described are any hydroxyl's O, the nearest metal to any H on metal and, where electrons are trapped, the nearby metal or pair of metals whose spheres gain most s electrons in r²SCAN. Beside an H, those must also match the metals that hold the electrons in our DFT code. If that leaves no O or no metal, the most changed one is added, which is that within 4 Å whose 1s level the defect moves most, up or down. In, Ga and Zn count as bonded to O within 2.65, 2.35 and 2.5 Å, and to H within 2.45, 2.2 and 2.25, and H to O within 1.3.", "film's_making": "The film is modelled by 8 cubic, periodic and stoichiometric cells of 180 atoms, with no surface and no hydrogen of their own. A learned potential cooled each from a melt, at 10 K/ps from 1,900 to 700 K, at no pressure. r²SCAN relaxed the cells to zero pressure, though a cube keeps a shear stress of about 1 GPa, and aged them: it put a vacancy (neutral, and +2) or a proton at each O, or a hydride beside each metal atom, relaxed, undid that and relaxed again, and kept any form that was over 0.04 eV lower with no O–O or metal–metal bond. A wider search can still find lower ones. A sputtered or ALD film isn't made so, and its structure may differ.", "known_errors": "An initial-state shift can have the wrong sign beside a defect: in our first 450 or so defects, r²SCAN's hole added 0.4 to 1.0 eV at a hydroxyl, and took 0.3 to 1.0 eV from a metal with trapped electrons, 0.2 ± 0.1 from a hydride's metal and 0.1 ± 0.2 from an O beside a vacancy. Beside a charged defect that was alone, with no free carriers, the shifts would be roughly 0.2 eV higher for each positive charge and lower for each negative one, which can be 100% of them, and that isn't added. The few drawn atoms leave the zero of the shifts with a hole unsure by about 0.04 eV, or 8% of a shift of 0.5 eV. In five defects' cells, a cutoff of 600 eV or four k-points moved r²SCAN's shifts by at most 0.01 eV, or 2% of their mean size. Between gases, such shifts were within about 5% of those of PySCF with all electrons, though each metal had only two or three gases. No larger cell was tried, and no second code has repeated a film.", "lab_check": "Against hydroxyls' measured O 1s shifts in eight crystalline hydroxides and oxyhydroxides, r²SCAN's were 14% (0.16 eV) off on average, mostly too small, which passes our bar of 25%. LAK's and HSE06's were 12% off. In amorphous InGaZnO₄, ZnGa₂O₄ and ZnAl₂O₄, seven separations of O 1s from a metal's line, less the same in that metal's own oxide, were 92% (0.23 eV) off in r²SCAN, which misses that bar, though the sources themselves scatter by 0.1 to 0.3 eV. The shifts of metal–metal bonds in GaSe and InSe had the right sign and were 33% too small, but are too few for a test. No shift at a vacancy or a hydride was checked.", "series": "XPS shifts: single H atoms in oxygen vacancies in amorphous In–Ga oxide (In:Ga = 2:1)", "cell": {"name": "cell 3, site 124", "atoms_with_no_defect": "In48 Ga24 O108", "side_Å": 13.19, "film's_density_g/cm³": 6.44}, "charge": "−1", "hydrogen_is": "H on metal", "metals_about_the_vacant_site_in_the_perfect_film": "In2Ga", "atoms_within_4_Å_of_the_defect_or_described_below,_by_their_numbers_in_this_cell,_xyz_in_Å": "the vacant site: 0.30 0.08 -0.08; H 179: 0.00 0.00 0.00; Ga 49: 0.44 -0.67 1.54; In 29: -0.80 1.69 -0.35; In 24: 2.55 0.82 -0.32; O 162: 1.19 2.41 -0.34; O 100: 0.89 -2.38 0.70; O 111: 2.44 -0.11 1.48; O 164: 0.16 1.03 2.44; O 106: -1.36 -1.43 1.82; O 172: -0.70 -2.20 -1.73; O 88: -2.13 0.95 -1.86; O 136: -2.51 1.39 1.12; O 77: 3.10 -1.07 -1.24; In 11: -1.15 -3.03 0.23; In 3: -1.51 -0.76 -3.01; In 38: 0.81 1.54 -3.20; In 34: -3.22 -0.64 1.26; Ga 51: 2.60 -2.59 -0.27; O 167: 0.93 -1.40 3.30; O 147: 3.08 1.53 -2.29; O 115: -3.15 -2.31 -0.03; In 47: -1.66 1.59 3.19; O 119: -1.32 3.71 -0.04", "about_this_form": ["In r²SCAN this form's highest filled level lies over the conduction edge or within 0.3 eV of it, so in a larger cell the band may take its electrons.", "Its H is bonded as at charge +1, and metals nearby trap the two further electrons. Except in Ga-rich films with no In, such forms nearly always lie over their site's form at +1 in HSE06, even with the Fermi level at the conduction edge.", "The film doesn't go back once this defect is undone, so its changes include a lasting rearrangement."], "atoms": [{"line": "O 1s of atom 111", "is": "the most changed O within 4 Å", "neighbours_(and_how_many_O_each_metal_has)": "In at 2.03 Å (5 O), Ga at 2.08 Å (5 O), In at 2.26 Å (6 O), In at 2.33 Å (6 O)", "from_the_defect_Å": 2.65, "in_the_perfect_film": "Ga at 2.03 Å (6 O), In at 2.06 Å (6 O), In at 2.14 Å (6 O), In at 2.65 Å (6 O)", "moved_from_there_Å": 0.13, "initial-state_shift_in_r²SCAN_eV": -0.24, "of_which_the_change_from_the_perfect_film_eV": 0.51, "shift_with_the_hole_eV": {"r²SCAN": -0.21, "LAK": -0.21, "HSE06": -0.22}}, {"line": "Ga 2p of atom 49", "is": "the nearest metal to an H on metal", "neighbours": "O at 1.95, 1.95, 1.97, 1.97 and 2.08 Å; H at 1.74 Å; nearest metal In at 2.78 Å", "from_the_defect_Å": 1.74, "in_the_perfect_film": "O at 1.90, 1.97, 2.00, 2.00, 2.03 and 2.03 Å; nearest metal In at 2.87 Å", "moved_from_there_Å": 0.17, "initial-state_shift_in_r²SCAN_eV": -0.12, "of_which_the_change_from_the_perfect_film_eV": 0.59, "shift_with_the_hole_eV": {"r²SCAN": -0.3, "LAK": -0.31, "HSE06": -0.31}}, {"line": "In 3d of atom 38", "is": "a metal with a share of the trapped electrons", "neighbours": "O at 2.15, 2.21, 2.34 and 2.45 Å; nearest metal Ga at 3.07 Å", "from_the_defect_Å": 3.48, "in_the_perfect_film": "O at 2.04, 2.07, 2.10, 2.21 and 2.24 Å; nearest metal Ga at 3.32 Å", "moved_from_there_Å": 0.72, "s_electrons_gained_in_r²SCAN": 0.22, "initial-state_shift_in_r²SCAN_eV": 0.19, "of_which_the_change_from_the_perfect_film_eV": 0.18, "shift_with_the_hole_eV": {"r²SCAN": -0.67, "LAK": -0.65, "HSE06": -0.74}}], "other_atoms_within_4_Å": {"columns": "the atom (and its neighbours), its distance from the defect in Å, its initial-state shift in r²SCAN, and the change in that from the perfect film, in eV", "rows": ["In 29 (4 O and 1 H, was 5 O) 1.90 0.59 0.47", "In 24 (5 O, was 6 O) 2.38 0.05 0.23", "O 162 (In3, was In4) 2.51 -0.27 -0.21", "O 100 (In2Ga2) 2.63 0.01 0.26", "O 164 (In2Ga) 2.66 -0.36 0.33", "O 106 (In3Ga) 2.69 0.11 0.15", "O 172 (In3) 2.88 -0.50 0.13", "O 88 (In2Ga) 2.98 0.48 0.04", "O 136 (In4) 3.08 0.51 0.04", "O 77 (In3Ga) 3.24 0.27 0.13", "In 11 (6 O) 3.25 -0.23 0.05", "In 3 (5 O, was 6 O) 3.45 0.16 0.39", "In 34 (5 O) 3.51 0.39 0.06", "Ga 51 (5 O) 3.53 0.12 0.08", "O 167 (In3Ga) 3.71 -0.39 0.09", "O 147 (In3Ga) 3.83 0.35 -0.12", "O 115 (In2Ga) 3.91 -0.07 0.02", "In 47 (5 O) 3.93 -0.10 0.21", "O 119 (In2Ga2, was In2Ga) 3.94 0.29 0.24"]}, "initial-state_shifts_in_r²SCAN_of_the_cell's_107_O": {"mean_change_from_the_perfect_film_of_the_13_within_4_Å_eV": 0.12, "greatest_eV": {"here": 0.92, "at_the_same_sites_in_the_perfect_film": 1.18}, "number_over_+0.8_eV": {"here": 3, "at_the_same_sites_in_the_perfect_film": 4}}, "rough_addition_to_the_shifts_beside_the_defect_if_it_were_alone,_with_no_background_or_free_carriers,_as_a_point_charge_in_the_film's_calculated_static_permittivity_eV": -0.17, "mean_seconds_for_one_hole_on_16_vCPUs,_with_the_last_two_starting_from_r²SCAN's_orbitals": {"the start in PBEsol": 281, "r²SCAN": 470, "LAK": 599, "HSE06": 2650}, "run_times": ["r²SCAN ground state, with core levels and field gradients, in VASP, 2 runs (180 atoms): 433 to 1,109 s each on 16 vCPUs (AMD EPYC).", "single points with a core hole in r²SCAN, then LAK, then HSE06, in VASP, 3 runs (180 atoms): 3,413 to 4,938 s each on 16 vCPUs (AMD EPYC).", "LAK ground state, with core levels and field gradients, in VASP (180 atoms): 957 s on 16 vCPUs (Intel Xeon).", "HSE06 ground state, with core levels and field gradients, in VASP (180 atoms): 3,249 s on 16 vCPUs (Intel Xeon)."]}